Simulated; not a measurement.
{"formula": "La2Ir2Ge", "space_group": "C2/c", "property": "optical response and colour of a metal", "method": {"name": "r²SCAN", "program": "dft", "known_error": "In our tests on 21 metals, its reflectance near 633 nm missed the measured one by 4 percentage points in the median, but by 19 to 28 in copper, TiN and AuAl₂, and in an earlier test by 38 in VN."}, "notes": ["The spectrum is that of independent particles, without local fields or spin–orbit coupling. The free electrons' damping isn't calculated, but taken as 0.1 eV. The transitions between bands are smeared by 0.1 eV, and their lifetimes, which would smooth peaks and dips, are left out.", "A reflectance is a flat surface's at normal incidence, and the colour is that of its mirror reflection in daylight. They and ε are means over polarisations. The film is free-standing and has that mean ε, and the sunlight is AM1.5G. The sphere is far smaller than the wavelength, and a value for a range is a mean over photon energy. The dip is the lowest clear local minimum from 390 to 750 nm, and its place is only rough.", "r²SCAN misplaces the f levels of La, so the transitions from or to them are unreliable.", "The lowest plasmon is taken as the first energy at which ε₁ rises through zero with an ε₂ under 2, or under 5 if that zero is sharp. The strongest peak of energy loss can lie far higher. Over 8 eV ε₁ often grazes zero, so the plasmon can be many eV wide, and another zero could have counted. Its energy hasn't been tested against measurement."], "values": {"unscreened_plasma_energy_of_free_electrons_eV": 2.41, "least_unscreened_plasma_energy_over_polarisations_eV": 2.15, "polarisation_of_plasmon_and_onset": "in the direction in which the crystal conducts best", "lowest_plasmon_eV": 12.39, "interband_onset_eV": null, "reflectance_percent": {"450 nm": 47, "550 nm": 47, "633 nm": 50, "650 nm": 51}, "permittivity_at_633_nm": {"ε1": 4.2, "ε2": 19}, "dip_in_reflectance": {"wavelength_nm": 460, "reflectance_percent": 46}, "interband_ε2": {"0.5 eV": 55, "0.75 eV": 38, "1 eV": 33, "1.25 eV": 27, "1.5 eV": 23, "2 eV": 18, "3 eV": 18, "5 eV": 10}, "colour_CIELAB": {"L*": 74, "a*": 2, "b*": 1, "C*": 2}, "sunlight_absorbed_by_an_opaque_piece_percent": 47, "daylight_through_a_10_nm_film_percent": 26, "width_of_hyperbolic_range_eV": 0.0, "absorption_of_a_small_sphere_in_water_um2_per_um3": {"400 to 700 nm": 12, "700 to 1350 nm": 4.9}, "mean_interband_ε2_from_800_to_2500_nm": 34}, "structure": {"cell": {"a": 9.984, "b": 5.7, "c": 7.985, "beta": 103.58}, "sites": [["La", "8f", 0.1473, 0.1503, 0.1478], ["Ir", "8f", 0.1335, 0.3714, 0.4962], ["Ge", "4e", 0, 0.6335, 0.25]], "relaxed_in": "r²SCAN", "starting_structure": "a calculated one from the Alexandria database"}, "ground_state": {"method": "r²SCAN", "program": "dft", "energy_above_hull_meV_per_atom": 21, "magnetic_order": "none"}, "notes_on_the_results": {"notes": ["The free electrons' plasma energy is 2.41 eV (2.8 at 9° from c, 2.2 along b and 2.2 nearly perpendicular to the bc plane). The plasmon is given for light polarised in the direction in which the crystal conducts best. That polarisation's ε₁ first rises through zero at 0.87 eV, but with an ε₂ of 41 that is too damped to count as a plasmon. The lowest zero that is sharp, or has little loss, is the plasmon at 12.39 eV.", "For light polarised in the direction in which the crystal conducts best, the ε₂ of the transitions between bands is already over 1 at 0.3 eV, the lowest energy that is looked at, so no onset is given. A clear window, in which it stays under 1 just above the plasmon, is looked for only where the plasmon lies under 5 eV.", "At 633 nm, depending on the polarisation, the reflectance runs from 46 to 52%, a contrast of 6 points.", "The absorption of a small sphere of it in water has no strong, clear peak between 0.5 and 5 eV, but rises to 53 μm² per μm³ by 5 eV. The sphere's plasmon needs ε₁ near −3.5 and a small ε₂.", "From 1.11 eV to 1.93 eV, ε₁ is negative for one polarisation and positive for another, and that is the widest of several such stretches. But to count as hyperbolic it has to be larger in size than ε₂ in both, and no such range is 0.05 eV wide. Within that stretch it comes nearest at 1.56 eV, where ε is −4.9 + 25i at 17° from c and 9.9 + 21i at 31° from a."]}, "run_times": {"this_property": ["r²SCAN single point with independent-particle optics (10 atoms, 300 k-points, 202 bands, k·p interpolation between the k-points): 82 s on 16 vCPUs (AMD EPYC)."]}}